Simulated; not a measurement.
{"formula": "Y2Pd4Ga3Ge", "space_group": "P-4m2", "property": "Bader charges", "method": {"name": "r²SCAN, with Bader's analysis of the density", "program": "our DFT code", "known_error": "In our tests on over 100 crystals, our DFT code's and VASP's mean charges of an element differed by 0.01 e in the median, and by about 0.3 e at most, in perchlorates, where our DFT code's match a calculation with all the electrons."}, "notes": ["Sites are numbered by element in the order of the structure's list, and are given only where an element's atoms differ by 0.05 e or more.", "A Bader charge is not an oxidation state: in a salt it's usually smaller, and in an alloy it also counts how the atoms share the space.", "Our own script averages the atoms' charges, and gives any maximum of the density on a bond between two like atoms of a non-metal or metalloid to those atoms.", "Electrons between the atoms, as in an electride, count as an atom's unless the density has a maximum there."], "values": {"mean_charges_e": {"Y": 1.79, "Pd": -0.98, "Ga": 0.15, "Ge": -0.14}, "charges_of_unlike_sites_e": {"Pd1": -0.74, "Pd2": -0.74, "Pd3": -1.21, "Ga1": 0.24, "Ga2": 0.11}, "mean_basin_volumes_Å3": {"Y": 16.1, "Pd": 21.4, "Ga": 15.8, "Ge": 17.7}}, "structure": {"cell": {"a": 4.142, "c": 10.644}, "sites": [["Y", "2g", 0, 0.5, 0.2599], ["Pd", "1a", 0, 0, 0], ["Pd", "1b", 0.5, 0.5, 0], ["Pd", "2g", 0, 0.5, 0.6365], ["Ga", "1c", 0.5, 0.5, 0.5], ["Ga", "2g", 0, 0.5, 0.8666], ["Ge", "1d", 0, 0, 0.5]], "relaxed_in": "r²SCAN", "starting_structure": "a calculated one from the Alexandria database"}, "ground_state": {"method": "r²SCAN", "program": "our DFT code", "energy_above_hull_meV_per_atom": 56, "magnetic_order": "none"}, "run_times": {"this_property": ["Our DFT code, r²SCAN single point with Bader charges (10 atoms, 486 k-points): 69 s on 4 vCPUs (Intel Xeon)."]}}